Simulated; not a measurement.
{"title": "W dissolved in HfC", "series": ["Guests in HfC, between the sites", "Guests in HfC, on the Hf site", "W in conducting carbides, between the sites", "W in conducting carbides, on a metal's site"], "method": "Plane-wave PAW DFT in our DFT code, in a neutral periodic cell of the ideal crystal, of fixed size, at 0 K, with no zero-point energy or spin–orbit coupling. The learned potential PET-OMat-S 1.0 proposed starting structures, and gives none of the values. r²SCAN relaxed them with quicker settings: a 2×2×2 k-mesh, a smearing of 0.2 eV, coarser grids, larger cores for a host's late metals, and plane waves that fade out around 390 eV. r²SCAN's energies are single points at those structures, on a 5×5×5 mesh (interpolated from a coarser one) with that cutoff at 390 eV and a search for lower electronic and magnetic states, and are extrapolated from a smearing of 0.1 eV to none. PBEsol, RPBE and optB86b-vdW gave single points on the coarse mesh, with spin only where r²SCAN has moments and with those structures stretched to each one's own lattice, and take r²SCAN's correction for the mesh.", "definitions": "A solution energy is that of putting one guest atom in the crystal, and is positive where that costs energy. The guest comes from body-centred cubic W. A removed host atom goes to a reservoir at either of two limits. Each is where the host meets that pure element (hexagonal close-packed Hf; diamond) or, if that comes first, where the other element's vacancies cost nothing. Each method has its own limits, which are named as in r²SCAN. These are outer bounds, which ignore antisites, the host's other compounds and any that the guest would form. A relaxation volume is by how much the defect would swell a free crystal, from the cell's pressure. The strain energy is roughly what that swelling would take off the solution energy, and hasn't been taken off. A route's highest saddle includes the making of any vacancy, and so is its activation energy in equilibrium, along its easiest direction. Routes and sites that aren't listed aren't compared, and may be lower.", "known_errors": "These solution energies haven't been checked against measurements. Interstitials' barriers in compounds haven't been checked against measurements. In compounds, activation energies were on average 51% off the measured ones, and 9 of 10 were too high. That misses our mark for the values. In tests, a final mesh 1.6 times as dense moved 9 solution energies by 0.03 eV on average (0.9% of their size, and 0.06 eV at most). Cells of twice the size moved 15 solution energies by 0.05 eV on average (1.4% of their size, and 0.19 eV at most). VASP in our DFT code's place moved 9 solution energies by 0.01 eV on average (0.3% of their size, and 0.03 eV at most).", "doubts": ["Some of these results are doubtful; see the notes after them."], "host": {"name": "HfC", "structure": "rock salt", "space_group": "Fm-3m (225)", "r²SCAN lattice constants, Å": [4.641, 4.641, 4.641], "r²SCAN bulk modulus, GPa": 245, "supercell": "128 sites, at least 13.13 Å from their images", "formation energy, eV per atom": {"r²SCAN": -1.14, "PBEsol": -1.0, "RPBE": -0.97, "optB86b-vdW": -1.05}, "r²SCAN mean Bader charges, e": {"Hf": 2.07, "C": -2.07}, "r²SCAN chemical potentials, in eV from the pure elements'": {"Hf-rich (where C vacancies cost nothing)": {"Hf": -0.84, "C": -1.44}, "C-rich": {"Hf": -2.28, "C": 0.0}}}, "sites": {"on the Hf site": {"solution energy, eV": {"against pure Hf": {"r²SCAN": 2.06, "PBEsol": 1.74, "RPBE": 1.82, "optB86b-vdW": 1.85}, "Hf-rich (where C vacancies cost nothing)": {"r²SCAN": 1.22, "PBEsol": 0.95, "RPBE": 0.99, "optB86b-vdW": 1.17}, "C-rich": {"r²SCAN": -0.22, "PBEsol": -0.27, "RPBE": -0.13, "optB86b-vdW": -0.25}}, "agreement": "r²SCAN, PBEsol, RPBE and optB86b-vdW put its value against pure Hf from 1.74 to 2.06 eV, a spread of 16% of r²SCAN's value.", "in r²SCAN": {"guest's nearest atoms' distances, Å": {"C": [2.24, 2.24, 2.24, 2.24, 2.24, 2.24]}, "guest's Bader charge, e": 1.82, "guest's Bader volume, Å³": 12.2, "guest's moment, μB": 0.0, "relaxation volume, Å³": -5.9, "those distances in the perfect crystal, Å": {"C": [2.32, 2.32, 2.32, 2.32, 2.32, 2.32]}, "guest's distance from the site, Å": 0.0, "largest move of a host atom, Å": 0.08, "strain energy of the fixed cell, eV": 0.02, "atoms around the guest (x y z from it, Å)": "C -2.24 0.00 0.00; C 0.00 0.00 -2.24; C 0.00 2.24 0.00; C 0.00 -2.24 0.00; C 0.00 0.00 2.24; C 2.24 0.00 0.00; Hf -2.32 0.00 -2.32; Hf 0.00 2.32 -2.32; Hf -2.32 2.32 0.00; Hf 0.00 -2.32 -2.32; Hf -2.32 -2.32 0.00; Hf -2.32 0.00 2.32; Hf 2.32 0.00 -2.32; Hf 2.32 -2.32 0.00; Hf 2.32 2.32 0.00; Hf 0.00 -2.32 2.32; Hf 0.00 2.32 2.32; Hf 2.32 0.00 2.32"}}, "added, as an interstitial": {"solution energy, eV": {"r²SCAN": 10.0, "PBEsol": 10.27, "RPBE": 9.65, "optB86b-vdW": 10.12}, "agreement": "r²SCAN, PBEsol, RPBE and optB86b-vdW put it from 9.65 to 10.27 eV, a spread of 6% of r²SCAN's value.", "in r²SCAN": {"form": "The guest lies off the sites, 2.0 Å from the nearest.", "guest's nearest atoms' distances, Å": {"C": [1.97, 1.97, 1.97, 1.97], "Hf": [2.49, 2.49, 2.49, 2.49]}, "guest's Bader charge, e": 1.11, "guest's Bader volume, Å³": 11.2, "guest's moment, μB": 0.0, "relaxation volume, Å³": 29.4, "atoms around the guest (x y z from it, Å)": "C -1.14 -1.14 -1.14; C 1.14 1.14 -1.14; C 1.14 -1.14 1.14; C -1.14 1.14 1.14; Hf 1.44 1.44 1.44; Hf 1.43 -1.44 -1.44; Hf -1.44 -1.44 1.43; Hf -1.44 1.43 -1.44", "strain energy of the fixed cell, eV": 0.41}}}, "compared": {"Hf-rich (where C vacancies cost nothing)": {"lowest of these sites": {"r²SCAN": "Hf site", "PBEsol": "Hf site", "RPBE": "Hf site", "optB86b-vdW": "Hf site"}, "each route's highest saddle over the guest on its lowest site, eV": {"as an interstitial": {"r²SCAN": 10.07, "PBEsol": 10.32, "RPBE": 9.8, "optB86b-vdW": 9.94}, "by Hf vacancies": {"r²SCAN": 13.69, "PBEsol": 13.73, "RPBE": 12.44, "optB86b-vdW": 13.74}}, "lowest of these routes": {"r²SCAN": "as an interstitial", "PBEsol": "as an interstitial", "RPBE": "as an interstitial", "optB86b-vdW": "as an interstitial"}}, "C-rich": {"lowest of these sites": {"r²SCAN": "Hf site", "PBEsol": "Hf site", "RPBE": "Hf site", "optB86b-vdW": "Hf site"}, "each route's highest saddle over the guest on its lowest site, eV": {"as an interstitial": {"r²SCAN": 11.52, "PBEsol": 11.54, "RPBE": 10.92, "optB86b-vdW": 11.36}, "by Hf vacancies": {"r²SCAN": 12.25, "PBEsol": 12.52, "RPBE": 11.32, "optB86b-vdW": 12.32}}, "lowest of these routes": {"r²SCAN": "as an interstitial", "PBEsol": "as an interstitial", "RPBE": "as an interstitial", "optB86b-vdW": "as an interstitial"}}}, "notes_on_the_results": {"doubts": ["The route by Hf vacancies has doubts, which its own record lists."]}, "run_times": ["r²SCAN relaxation of the perfect supercell, in our DFT code (128 atoms): 133 s on 16 vCPUs (AMD EPYC).", "r²SCAN single points at the full cutoff, on the fine mesh with a search for lower electronic states, and on the coarse mesh, in our DFT code, 6 runs (128 to 129 atoms): 437 to 901 s each on 32 vCPUs (AMD EPYC).", "single points in PBEsol, RPBE, optB86b-vdW, in our DFT code, 3 runs (128 to 129 atoms): 231 to 2,441 s each on 8 vCPUs (AMD EPYC, Intel Xeon).", "relaxations of a reference crystal or molecule in each functional, in our DFT code, 8 runs (1 to 8 atoms): 4 to 20 s each on 8 vCPUs (AMD EPYC).", "a search for single sites' forms with the learned potential PET-OMat-S 1.0, which only proposes structures (128 atoms): 48 s on 4 vCPUs (AMD EPYC).", "r²SCAN relaxations of one site, in our DFT code (128 atoms): 255 s on 8 vCPUs (AMD EPYC).", "a search for forms and paths with the learned potential PET-OMat-S 1.0, which only proposes structures (129 atoms): 1,127 s on 8 vCPUs (AMD EPYC).", "a stretch of the search for the lowest path, which is many r²SCAN relaxations and elastic bands, in our DFT code, 2 runs (129 atoms): 2 to 3,100 s each on 16 vCPUs (AMD EPYC).", "single points in HSE06, in our DFT code (129 atoms): 2,471 s on 32 vCPUs (Intel Xeon)."]}